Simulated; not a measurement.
{"formula": "Sr2GaGeSe5", "space_group": "Cmc2_1", "property": "plasma frequency and Fermi velocity", "method": {"name": "r²SCAN+rVV10", "program": "The DFT code and BoltzTraP2 26.3.1", "known_error": "In our tests on 28 metals, its plasma frequencies missed the measured ones by 13% in the median and were mostly too high, most of all in the magnets Fe and FeSn, at 1.7 and 2.6 times the measured."}, "notes": ["BoltzTraP2 interpolated the bands from 576 irreducible k-points. The sums over the Fermi surface are at 300 K, without spin–orbit coupling. The plasma frequency is Drude's, unscreened. All electrons are taken to have one mean free path λ, which isn't calculated. Correlations that make electrons heavier are left out.", "These are the figures of the magnetic order that is given, and can change much with that order."], "caution": "The crystal's structure or ground state is in some doubt; see the notes after the results.", "values": {"plasma_frequency_eV": 1.85, "rms_fermi_velocity_1e5_m_per_s": 3.1, "resistivity_times_mean_free_path_1e-16_ohm_m2": 48.9, "lowest_plasma_frequency_eV": 0.53, "highest_plasma_frequency_eV": 2.38, "resistivity_times_mean_free_path_along_best_axis_1e-16_ohm_m2": 29.9, "resistivity_times_mean_free_path_along_worst_axis_1e-16_ohm_m2": 448, "spin_polarisation_of_current_percent": -3}, "structure": {"cell": {"a": 3.999, "b": 18.629, "c": 12.335}, "sites": [["Sr", "4a", 0, 0.1113, 0], ["Sr", "4a", 0, 0.1235, 0.3791], ["Ga", "4a", 0, 0.4339, 0.2341], ["Ge", "4a", 0, 0.2251, 0.6567], ["Se", "4a", 0, 0.0453, 0.6253], ["Se", "4a", 0, 0.2786, 0.0136], ["Se", "4a", 0, 0.3106, 0.305], ["Se", "4a", 0, 0.3546, 0.6861], ["Se", "4a", 0, 0.4978, 0.4001]], "relaxed_in": "r²SCAN+rVV10", "starting_structure": "a calculated one from the Alexandria database"}, "ground_state": {"method": "r²SCAN+rVV10", "program": "dft", "energy_above_hull_meV_per_atom": 79, "magnetic_order": "ferromagnetic", "kind_of_order_is_decided_in_this_method": false}, "notes_on_the_results": {"notes": ["The plasma frequency is 2.38 eV along a, 2.08 along c and 0.53 along b, with a root mean square of 1.85.", "The resistivity times λ is 29.9 × 10⁻¹⁶ Ω m² along a, 38.9 along c and 448 along b, with a harmonic mean of 48.9.", "The mean plasma frequency is 1.29 eV for the majority spin and 1.33 eV for the minority spin, which add in squares. In these sums the two spins have 0.15 and 0.19 states per eV and atom, with root-mean-square velocities of 3.25 and 2.98 × 10⁵ m/s. With one relaxation time, the current's spin polarisation is 3%, in favour of the minority spin.", "The remaining notes are on the crystal's structure and ground state.", "The magnetic order is undecided, since the lowest states are too close to rank with confidence. DFT often gives a metal weak moments that the real one lacks, so this one's may not be real."]}, "run_times": {"this_property": ["r²SCAN+rVV10 single point with band energies, 7 runs (18 atoms, 240 k-points, spin-polarised): from 92 s (bands at 48 k-points) to 5.7 min (bands at 320 k-points) on 16 vCPUs (AMD EPYC), summing to 25 min.", "BoltzTraP2, band interpolation and Boltzmann transport, 4 runs (18 atoms, 4 bands): from 2 s (234 irreducible k-points) to 4 s (576 irreducible k-points) on 4 vCPUs (AMD EPYC), summing to 12 s.", "Together these used 6.7 vCPU-hours."]}}